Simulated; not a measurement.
{"formula": "PuRhBi", "space_group": "Pnma", "property": "altermagnetism and spin splitting", "method": {"name": "r²SCAN", "program": "dft", "known_error": "Its classing of a given order agreed with a second analysis for all 137 antiferromagnets in our tests, so it is as sure as the calculated order and structure."}, "notes": ["These values belong to the calculated collinear order, which may well not be the real one, and another order would have others.", "The values leave out spin–orbit coupling.", "The remaining notes are on the crystal's structure and ground state.", "A partly filled 5f shell has several states in r²SCAN, and a calculation can end in one that is up to 0.1 eV per atom above the lowest, with another gap and another ranking of the magnetic orders. In our tests, r²SCAN's volumes for metals with moments on plutonium ran from 6% too small to 10% too large.", "The moments on plutonium are the spins alone, without the orbital moment, which opposes the spin and is usually as large or larger. The real moments on plutonium, and their order, may be quite different, and in many such metals they vanish. With five 5f electrons plutonium's real moment is about 1 μB at most, and with six it is zero, so a larger spin here doesn't mean a larger real moment.", "DFT can miss strong correlation in the 5f bands of plutonium, so the real states at the Fermi level may be quite different.", "r²SCAN can give a metal moments that are too large, or that the real one lacks, and can choose the wrong order."], "caution": "The crystal's structure or ground state is in some doubt; see the notes after the results.", "values": {"is_altermagnet": false, "largest_spin_moment_within_a_sphere_μB": 4.85, "best_other_order_less_best_altermagnet_meV_per_magnetic_atom": -29}, "structure": {"cell": {"a": 7.371, "b": 4.838, "c": 7.814}, "sites": [["Pu", "4c", 0.0159, 0.25, 0.1929], ["Rh", "4c", 0.2817, 0.25, 0.9325], ["Bi", "4c", 0.1785, 0.25, 0.5938]], "relaxed_in": "r²SCAN", "starting_structure": "a calculated one, made by putting other elements into a structure from the Materials Project or the Crystallography Open Database and relaxing it with the learned potential PET-OMat"}, "ground_state": {"method": "r²SCAN", "program": "dft", "energy_above_hull_meV_per_atom": 0, "magnetic_order": "antiferromagnetic"}, "notes_on_the_results": {"notes": ["In the calculated order, spins are opposed in half of the Pu–Pu pairs at 3.79 Å and in none at 3.87 Å. The real crystal's pattern can be another.", "It isn't an altermagnet, since a translation takes one spin's atoms to the other's, which makes the two spins' bands the same at every k-point. Of the orders that were searched, the best altermagnet lies 29 meV per Pu higher. That compares the best order of each sort on the structure and k-points of the search's rougher runs, and so leaves out what each gains by relaxing.", "The remaining notes are on the crystal's structure and ground state.", "In its magnetic order, a distortion strains the crystal by up to 0.2% and shifts atoms by up to 0.01 Å, which is averaged out in the structure that is given."]}}